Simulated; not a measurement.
{"formula": "Ac2RuO6", "space_group": "P2_1/c", "property": "effective masses", "method": {"name": "r²SCAN without spin–orbit coupling or phonons, as the bare bands' conductivity masses, averaged over each edge's carriers at 300 K", "program": "The DFT code and BoltzTraP2 26.3.1", "known_error": "Our tests don't cover masses that fail their checks, or that are from a gap under 0.1 eV."}, "notes": ["Carrier masses, by BoltzTraP2 on the DFT code's bands in r²SCAN without spin–orbit coupling, whose gap is 0.06 eV. They are averaged over the carriers in all of a band edge's valleys at 300 K, with one relaxation time. Below, k is in the reciprocal axes of the conventional cell. The figures in these notes are only a guide, and aren't given as values.", "The remaining notes are on the crystal's structure and ground state.", "The magnetic orders were compared without spin–orbit coupling, which is strong on Ru, and can change which is lowest.", "r²SCAN can choose the wrong magnetic order, or give one to a crystal that really has none."], "caution": "Some of these results are doubtful; see the notes after them.", "values": {"electron_mass_mₑ": null, "hole_mass_mₑ": null}, "structure": {"cell": {"a": 5.6, "b": 6.523, "c": 9.129, "beta": 122.42}, "sites": [["Ac", "4e", 0.2834, 0.0939, 0.746], ["Ru", "2a", 0, 0, 0], ["O", "4e", 0.1257, 0.0418, 0.2355], ["O", "4e", 0.1881, 0.7392, 0.0568], ["O", "4e", 0.3393, 0.1436, 0.0452]], "relaxed_in": "r²SCAN", "starting_structure": "a calculated one from the Alexandria database"}, "ground_state": {"method": "r²SCAN", "program": "dft", "energy_above_hull_meV_per_atom": 17, "magnetic_order": "ferromagnetic", "kind_of_order_is_decided_in_this_method": false}, "notes_on_the_results": {"notes": ["Electrons, whose edge lies at a point near k = (0, 0.26, 0.01): 2.63 mₑ along b, 3.88 at 11° from a and 5.73 at 11° from the normal to the ab plane, with a harmonic mean of 3.69. Their density-of-states mass, that of one band with both spins which would hold as many carriers as all their valleys do, is 3.94 mₑ. At the edge's own wavevector, the next band of its spin lies 0.32 eV higher. Among the states within 0.1 eV of the edge, that vertical distance falls to zero. The other spin's edge lies about 0.52 eV higher.", "Holes, whose edge lies at Γ: 3.51 mₑ at 6° from the normal to the ab plane, 5.02 along b and 10.0 at 6° from a, with a harmonic mean of 5.13. Their density-of-states mass, that of one band with both spins which would hold as many carriers as all their valleys do, is 4.31 mₑ. At the edge's own wavevector, the next band of its spin lies 0.19 eV lower. Among the states within 0.1 eV of the edge, that vertical distance falls to zero. The other spin's edge lies about 0.79 eV lower.", "With a gap under 0.1 eV the masses are unsure, since a slight error in the levels could close it, or change a light mass greatly.", "The remaining notes are on the crystal's structure and ground state.", "The magnetic order is undecided, since the lowest states are too close to rank with confidence.", "The gap depends on the order: in r²SCAN and on the same k-points, another state, with opposed spins and no net moment, has a gap of 0.20 eV.", "Without a U, the gap in r²SCAN of a compound with moments on an open d shell can be several times too narrow."]}, "run_times": {"this_property": ["r²SCAN single point with band energies, 7 runs (18 atoms, 384 k-points, spin-polarised): from 3.3 min (bands at 2 k-points) to 4.3 min (bands at 320 k-points) on 16 vCPUs (Intel Xeon), summing to 26 min.", "BoltzTraP2, band interpolation and Boltzmann transport (18 atoms, 6 bands, 590 irreducible k-points): 19 s on 4 vCPUs (AMD EPYC).", "Together these used 6.9 vCPU-hours."]}}